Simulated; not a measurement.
{"material": "amorphous SiO₂/largely crystalline HfO₂ with an oxide layer of 50% B and 50% Zr", "family": "dipole layers between amorphous silica and largely crystalline hafnia", "design": {"dopant": "B", "codopant": "Zr", "share": 50}, "added_cations_1e14_per_cm2": {"B": 3.63, "Zr": 3.63}, "method": "Learned potentials made this structure. NEP89 quenched the two films, and PET-MAD relaxed them, and then, with every mass set to 25 u, melted the middle of the stack at 5000 K, held it at 3200 K for 4.5 ps, cooled it to 1400 K in 9 ps and then to 100 K, and relaxed it. r²SCAN at 500 eV (PAW, Γ point, dipole correction) then relaxed it for up to 12 steps, towards 0.12 eV/Å. Atoms tagged 0 stayed where the potentials put them, and those tagged 2 moved as one body. The undoped stacks' and crystalline oxides' values were calculated beforehand in the DFT code, with the same PAW files. A threshold shift is the vacuum step of a blank, which is the same stack with a layer of HfO₂, less this stack's.", "check_against_measurements": "This method missed its check: for six elements, differences between mean shifts were 0.32 V off, where 0.25 was allowed and predicting no change gives 0.44. That supports a large change's direction, and not its size. The other quantities are unchecked. No measured shift was compared for B. No measured shift was compared for Zr.", "limits": "There is no silicon channel, gate metal or fixed charge, and the layer was put at the interface by hand. The potentials have no explicit long-range electrostatics. PET-MAD's energies favour large dipoles more than r²SCAN's do, so it probably exaggerates differences between layers. The slab's free faces can set its gap. The melt's height is fixed by an assumed volume for each oxide, which the added thickness mostly repeats.", "note": "This is one small glass. Its step scatters from glass to glass by 0.6 to 1.2 V, depending on the layer, so only the mean of many is a prediction. A state's shares are as the DFT code divides it among the atoms, and another division would give other shares.", "zero_of_the_shifts": "The blank only adds HfO₂ to HfO₂, which should shift nothing, yet its vacuum step lies 0.26 ± 0.05 V from that of the stack with no layer, for an unknown cause. So the zero of these shifts is unsure by about that much, and those from the blank were mostly more negative than the measured ones. This layer's mean shift is negative from the blank and positive from the stack with no layer, so the calculation doesn't show which way it moves a threshold.", "threshold_shift_of_all_cells_V": {"mean": -0.126, "standard_error": 0.064, "cells": 127, "mean_from_the_stack_with_no_layer": 0.138}, "r2SCAN": {"vacuum_step_hafnia_less_silica_eV": -1.029, "slab_gap_eV": 4.265, "highest_filled_state_shares": {"O": 0.94, "Si": 0.0, "Hf": 0.02, "B": 0.03, "Zr": 0.01}, "lowest_empty_state_shares": {"O": 0.37, "Si": 0.0, "Hf": 0.36, "B": 0.01, "Zr": 0.26}, "threshold_shift_V": -0.564, "largest_force_left_eV_per_angstrom": 0.079, "dopants": {"B": {"effective_coordination_number": 2.98, "oxygen_bond_angstrom": 1.374, "share_of_its_oxygens_on_Si": 0.0, "share_of_its_oxygens_on_Hf": 0.6}, "Zr": {"effective_coordination_number": 4.6, "oxygen_bond_angstrom": 2.05, "share_of_its_oxygens_on_Si": 0.2, "share_of_its_oxygens_on_Hf": 0.53}}, "Si_O_Si_bridges": 47, "oxygens_on_one_Si": 2, "O_O_bonds": 0}, "structure_from_the_learned_potentials": {"cell_angstrom": [10.5, 10.5, 29.0], "elements": "O O O Si O O Si O O Si Si Si O O Si Si O Si O Si O Si Si Si O O Si O Si O O O Si Si O O Si O O Si O O Si O O O O O O O O O O Si O Si Si O O Si O O O O O O O O Si O O O O O O O Hf Hf Hf Hf Hf Hf O Hf O Hf O O O O Hf O Hf O O O Hf O O Hf O O O O O O Hf Hf O O O O Hf Hf O O O O O O O O O O Hf O O O O O Hf Hf Hf Hf O Hf O Hf O O O O O Hf O B O O B Zr O O Zr O Zr O O O O O O O Zr O B B", "tags": "1001000010000011101111011111001000101000010000101111001100011000011101012112222121111112122211222211221111112121212121112122212122112222121212211111111111111111111111", "positions_angstrom": [[1.433, 10.35, 12.784], [1.394, 6.51, 7.501], [8.62, 4.161, 5.244], [0.423, 6.608, 11.097], [8.257, 10.079, 8.784], [5.277, 7.773, 5.716], [3.845, 8.242, 6.284], [9.301, 0.424, 6.682], [5.074, 8.351, 10.233], [4.896, 7.31, 8.994], [1.675, 0.043, 8.869], [8.517, 4.153, 8.372], [9.757, 8.275, 7.415], [2.667, 0.768, 7.832], [8.414, 10.029, 10.423], [7.033, 2.305, 11.122], [5.7, 2.39, 12.057], [6.628, 7.547, 6.57], [4.248, 5.97, 9.672], [2.749, 0.209, 11.868], [4.064, 2.22, 10.003], [7.44, 7.65, 12.338], [4.367, 3.67, 6.287], [4.673, 8.287, 11.819], [9.978, 10.1, 10.917], [9.858, 5.531, 11.693], [8.376, 5.01, 11.277], [0.489, 7.936, 12.058], [2.022, 5.938, 6.119], [6.277, 7.185, 8.136], [7.928, 8.627, 11.108], [3.202, 4.806, 6.152], [3.911, 0.792, 6.822], [8.727, 9.536, 7.333], [6.542, 2.621, 9.593], [3.847, 7.892, 7.888], [0.069, 9.488, 12.303], [3.892, 2.138, 5.864], [4.679, 3.568, 7.876], [0.535, 7.675, 8.222], [0.061, 2.708, 6.413], [8.047, 3.46, 11.686], [7.195, 4.681, 5.914], [7.486, 8.92, 6.502], [1.434, 8.998, 8.466], [0.747, 5.16, 5.402], [9.711, 9.929, 13.598], [3.81, 9.864, 6.041], [10.476, 7.114, 9.631], [7.661, 0.812, 11.09], [8.346, 7.624, 13.648], [9.812, 10.337, 16.238], [7.202, 4.192, 7.452], [10.064, 4.243, 6.064], [7.301, 6.105, 11.802], [3.432, 5.72, 11.076], [5.148, 2.332, 8.804], [7.341, 6.294, 5.853], [0.371, 0.977, 8.668], [4.18, 2.702, 11.558], [2.268, 0.061, 10.354], [2.702, 7.331, 5.529], [9.688, 4.899, 7.515], [8.979, 2.593, 8.488], [5.714, 4.137, 5.436], [1.83, 5.836, 10.925], [3.808, 4.267, 11.669], [8.286, 5.008, 9.678], [9.943, 1.676, 7.537], [3.829, 6.932, 12.076], [5.21, 1.019, 7.818], [3.888, 9.637, 12.209], [9.961, 0.735, 23.756], [3.274, 4.705, 16.352], [1.582, 6.868, 17.658], [1.212, 3.128, 21.74], [2.964, 4.546, 22.221], [1.212, 1.883, 23.328], [8.217, 7.128, 23.331], [10.122, 5.556, 17.649], [6.464, 4.547, 22.221], [8.314, 3.037, 19.632], [1.229, 9.424, 18.107], [6.561, 5.332, 18.156], [6.561, 1.898, 19.617], [10.021, 0.384, 18.325], [2.336, 10.467, 16.033], [8.223, 8.377, 21.749], [6.498, 4.43, 20.085], [1.213, 5.656, 21.941], [9.964, 9.792, 22.234], [1.215, 8.378, 21.748], [1.177, 2.933, 19.649], [9.904, 7.047, 19.33], [9.967, 8.424, 23.711], [2.963, 8.426, 23.704], [8.213, 1.881, 23.326], [2.961, 3.178, 23.696], [6.125, 5.838, 16.238], [4.793, 3.201, 16.369], [9.962, 3.177, 23.701], [4.712, 0.408, 21.937], [9.971, 9.553, 20.019], [9.396, 7.045, 16.549], [1.182, 1.53, 18.034], [2.853, 6.985, 19.881], [4.538, 8.298, 19.619], [2.988, 5.45, 18.439], [4.715, 5.66, 21.933], [10.026, 4.218, 20.163], [6.46, 3.177, 23.692], [2.981, 4.261, 20.101], [2.961, 9.794, 22.23], [2.899, 0.38, 18.214], [2.968, 5.983, 23.749], [6.364, 9.204, 20.133], [8.215, 0.404, 21.942], [7.089, 7.19, 18.529], [1.254, 4.365, 18.226], [9.925, 1.728, 19.859], [2.962, 0.738, 23.752], [4.693, 6.724, 18.221], [1.211, 0.406, 21.943], [4.71, 3.134, 21.738], [6.462, 9.795, 22.23], [8.41, 4.629, 18.23], [6.464, 5.984, 23.748], [3.04, 1.721, 19.775], [8.219, 3.128, 21.74], [8.215, 5.657, 21.937], [8.206, 8.37, 19.626], [4.822, 2.747, 19.701], [4.711, 1.884, 23.322], [4.716, 7.13, 23.328], [9.964, 5.982, 23.754], [9.964, 4.543, 22.226], [3.854, 7.748, 15.426], [1.215, 7.129, 23.332], [4.779, 4.164, 18.212], [6.466, 8.426, 23.701], [3.0, 9.591, 20.033], [4.714, 8.382, 21.745], [6.46, 0.737, 23.75], [1.126, 8.054, 19.599], [8.628, 1.971, 17.753], [7.496, 1.952, 16.988], [4.228, 9.202, 17.775], [6.787, 3.074, 16.658], [2.847, 4.145, 15.138], [0.7, 0.423, 14.925], [7.005, 0.741, 16.532], [1.612, 4.354, 14.633], [2.199, 8.387, 16.312], [5.977, 8.208, 12.756], [5.469, 7.665, 16.48], [0.401, 2.349, 14.958], [7.153, 8.941, 16.121], [10.186, 4.394, 16.012], [8.141, 9.809, 18.125], [0.787, 8.465, 15.009], [3.778, 3.252, 14.649], [4.274, 1.712, 17.499], [9.211, 8.436, 15.242], [3.147, 1.703, 12.309], [7.43, 10.018, 16.946], [0.514, 3.709, 15.221]]}, "structure_after_r2SCAN": {"cell_angstrom": [10.5, 10.5, 29.0], "elements": "O O O Si O O Si O O Si Si Si O O Si Si O Si O Si O Si Si Si O O Si O Si O O O Si Si O O Si O O Si O O Si O O O O O O O O O O Si O Si Si O O Si O O O O O O O O Si O O O O O O O Hf Hf Hf Hf Hf Hf O Hf O Hf O O O O Hf O Hf O O O Hf O O Hf O O O O O O Hf Hf O O O O Hf Hf O O O O O O O O O O Hf O O O O O Hf Hf Hf Hf O Hf O Hf O O O O O Hf O B O O B Zr O O Zr O Zr O O O O O O O Zr O B B", "tags": "1001000010000011101111011111001000101000010000101111001100011000011101012112222121111112122211222211221111112121212121112122212122112222121212211111111111111111111111", "positions_angstrom": [[1.439, 10.296, 12.75], [1.394, 6.51, 7.501], [8.62, 4.161, 5.244], [0.429, 6.56, 11.074], [8.257, 10.079, 8.784], [5.277, 7.773, 5.716], [3.845, 8.242, 6.284], [9.301, 0.424, 6.682], [5.068, 8.356, 10.227], [4.896, 7.31, 8.994], [1.675, 0.043, 8.869], [8.517, 4.153, 8.372], [9.757, 8.275, 7.415], [2.667, 0.768, 7.832], [8.413, 9.999, 10.419], [7.039, 2.274, 11.112], [5.704, 2.356, 12.042], [6.628, 7.547, 6.57], [4.255, 5.968, 9.666], [2.758, 0.196, 11.859], [4.065, 2.223, 10.001], [7.429, 7.602, 12.299], [4.367, 3.67, 6.287], [4.67, 8.276, 11.812], [9.984, 10.05, 10.892], [9.843, 5.512, 11.679], [8.363, 4.984, 11.269], [0.528, 7.888, 12.022], [2.022, 5.938, 6.119], [6.277, 7.185, 8.136], [7.925, 8.588, 11.082], [3.202, 4.806, 6.152], [3.911, 0.792, 6.822], [8.727, 9.536, 7.333], [6.549, 2.598, 9.585], [3.847, 7.892, 7.888], [0.083, 9.427, 12.268], [3.892, 2.138, 5.864], [4.679, 3.568, 7.876], [0.535, 7.675, 8.222], [0.061, 2.708, 6.413], [8.052, 3.431, 11.67], [7.195, 4.681, 5.914], [7.486, 8.92, 6.502], [1.434, 8.998, 8.466], [0.747, 5.16, 5.402], [9.721, 9.824, 13.568], [3.81, 9.864, 6.041], [10.478, 7.086, 9.616], [7.667, 0.781, 11.095], [8.361, 7.517, 13.584], [9.828, 10.163, 16.186], [7.202, 4.192, 7.452], [10.064, 4.243, 6.064], [7.259, 6.066, 11.757], [3.433, 5.705, 11.064], [5.148, 2.332, 8.804], [7.341, 6.294, 5.853], [0.371, 0.977, 8.668], [4.185, 2.692, 11.564], [2.284, 0.046, 10.345], [2.702, 7.331, 5.529], [9.688, 4.899, 7.515], [8.979, 2.593, 8.488], [5.714, 4.137, 5.436], [1.83, 5.781, 10.897], [3.834, 4.262, 11.664], [8.279, 5.002, 9.673], [9.943, 1.676, 7.537], [3.802, 6.935, 12.056], [5.21, 1.019, 7.818], [3.907, 9.636, 12.211], [9.976, 0.446, 23.692], [3.251, 4.507, 16.297], [1.633, 6.663, 17.589], [1.226, 2.84, 21.677], [2.979, 4.257, 22.158], [1.226, 1.594, 23.264], [8.232, 6.839, 23.268], [10.161, 5.349, 17.566], [6.478, 4.258, 22.157], [8.347, 2.778, 19.567], [1.25, 9.204, 18.024], [6.617, 5.061, 18.1], [6.568, 1.654, 19.531], [10.046, 0.138, 18.279], [2.377, 10.266, 15.973], [8.238, 8.088, 21.685], [6.53, 4.173, 20.011], [1.228, 5.367, 21.877], [9.979, 9.503, 22.17], [1.23, 8.089, 21.684], [1.199, 2.693, 19.583], [9.942, 6.799, 19.247], [9.982, 8.135, 23.647], [2.978, 8.137, 23.64], [8.227, 1.592, 23.262], [2.976, 2.889, 23.633], [6.06, 5.512, 16.187], [4.839, 3.057, 16.283], [9.977, 2.888, 23.638], [4.727, 0.119, 21.874], [9.99, 9.284, 19.953], [9.489, 6.868, 16.456], [1.198, 1.307, 17.974], [2.871, 6.736, 19.822], [4.526, 8.063, 19.562], [3.019, 5.218, 18.381], [4.729, 5.371, 21.869], [10.042, 3.949, 20.11], [6.475, 2.888, 23.628], [3.01, 4.003, 20.035], [2.976, 9.505, 22.167], [2.932, 0.171, 18.115], [2.982, 5.694, 23.686], [6.382, 8.887, 20.048], [8.23, 0.115, 21.878], [7.209, 6.919, 18.36], [1.268, 4.165, 18.194], [9.951, 1.467, 19.81], [2.977, 0.449, 23.689], [4.777, 6.486, 18.218], [1.225, 0.117, 21.88], [4.725, 2.845, 21.674], [6.477, 9.506, 22.166], [8.476, 4.38, 18.154], [6.479, 5.695, 23.685], [3.083, 1.468, 19.692], [8.233, 2.839, 21.676], [8.23, 5.368, 21.874], [8.234, 8.098, 19.542], [4.836, 2.517, 19.628], [4.726, 1.594, 23.258], [4.73, 6.841, 23.264], [9.978, 5.693, 23.69], [9.979, 4.254, 22.162], [3.887, 7.482, 15.391], [1.229, 6.84, 23.269], [4.787, 3.949, 18.151], [6.48, 8.137, 23.638], [2.986, 9.341, 19.97], [4.728, 8.093, 21.682], [6.475, 0.448, 23.687], [1.156, 7.824, 19.524], [8.655, 1.715, 17.709], [7.505, 1.701, 16.971], [4.212, 8.947, 17.701], [6.811, 2.842, 16.671], [2.92, 4.032, 15.021], [0.738, 0.266, 14.906], [7.005, 0.498, 16.512], [1.694, 4.201, 14.471], [2.237, 8.176, 16.242], [5.979, 8.176, 12.738], [5.508, 7.384, 16.436], [0.516, 2.198, 14.89], [7.167, 8.701, 16.07], [10.29, 4.254, 15.897], [8.176, 9.551, 18.061], [0.829, 8.341, 14.929], [3.922, 3.234, 14.512], [4.252, 1.531, 17.348], [9.255, 8.276, 15.186], [3.141, 1.69, 12.298], [7.438, 9.77, 16.901], [0.613, 3.564, 15.104]]}, "run_times": ["melt and quench of 2 cells with the learned potential PET-MAD, 64 runs (166 atoms): 2,030 to 6,661 s each on 4 vCPUs (AMD EPYC, Intel Xeon).", "r²SCAN relaxation, 127 runs (166 atoms): 93 to 760 s each on 16 vCPUs (AMD EPYC, Intel Xeon).", "HSE06 single point, 4 runs (166 atoms): 392 to 608 s each on 16 vCPUs (AMD EPYC)."]}